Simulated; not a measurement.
{"formula": "Li3CaCoN3", "space_group": "R-3", "property": "plasma frequency and Fermi velocity", "method": {"name": "r²SCAN", "program": "The DFT code and BoltzTraP2 26.3.1", "known_error": "In our tests on 28 metals, its plasma frequencies missed the measured ones by 13% in the median and were mostly too high, most of all in the magnets Fe and FeSn, at 1.7 and 2.6 times the measured."}, "notes": ["BoltzTraP2 interpolated the bands from 604 irreducible k-points. The sums over the Fermi surface are at 300 K, without spin–orbit coupling. The plasma frequency is Drude's, unscreened. All electrons are taken to have one mean free path λ, which isn't calculated. Correlations that make electrons heavier are left out.", "These are the figures of the magnetic order that is given, and can change much with that order.", "The remaining notes are on the crystal's structure and ground state.", "r²SCAN can give a metal moments that are too large, or that the real one lacks, and can choose the wrong order."], "caution": "The crystal's structure or ground state is in some doubt; see the notes after the results.", "structure": {"cell": {"a": 5.749, "c": 18.227}, "sites": [["Li", "18f", 0.0207, 0.386, 0.3713], ["Ca", "6c", 0, 0, 0.1628], ["Co", "6c", 0, 0, 0.4329], ["N", "18f", 0.0049, 0.3079, 0.587]], "relaxed_in": "r²SCAN", "starting_structure": "a calculated one from the Open Quantum Materials Database"}, "values": {"plasma_frequency_eV": 1.55, "rms_fermi_velocity_1e5_m_per_s": 1.69, "resistivity_times_mean_free_path_1e-16_ohm_m2": 38.0, "lowest_plasma_frequency_eV": 0.52, "highest_plasma_frequency_eV": 1.86, "resistivity_times_mean_free_path_along_best_axis_1e-16_ohm_m2": 26.9, "resistivity_times_mean_free_path_along_worst_axis_1e-16_ohm_m2": 210, "spin_polarisation_of_current_percent": 100}, "ground_state": {"method": "r²SCAN", "program": "dft", "energy_above_hull_meV_per_atom": 34, "magnetic_order": "ferromagnetic"}, "notes_on_the_results": {"notes": ["The plasma frequency is 1.86 eV in the ab plane and 0.52 along c, with a root mean square of 1.55.", "The resistivity times λ is 26.9 × 10⁻¹⁶ Ω m² in the ab plane and 210 along c, with a harmonic mean of 38.0.", "The mean plasma frequency is 1.55 eV for the majority spin and 0.00 eV for the minority spin, which add in squares. In these sums the two spins have 0.35 and 0.00 states per eV and atom. With one relaxation time, the current's spin polarisation is 100%, in favour of the majority spin.", "The remaining notes are on the crystal's structure and ground state.", "Without a U, r²SCAN may turn an insulating nitride with moments into a metal: in our tests HSE06 opened a gap of over 0.3 eV in 12 of 40 such metals."]}, "run_times": {"this_property": ["r²SCAN single point with band energies, 5 runs (16 atoms, 675 k-points, spin-polarised): from 26 s (bands at 78 k-points) to 56 s (bands at 266 k-points) on 16 vCPUs, summing to 3.4 min.", "BoltzTraP2, band interpolation and Boltzmann transport, 3 runs (16 atoms, 7 bands): from 3 s (78 irreducible k-points) to 5 s (604 irreducible k-points) on 4 vCPUs (Intel Xeon), summing to 11 s.", "Together these used 55 vCPU-minutes."]}}